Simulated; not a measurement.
{"formula": "YAuSe2", "space_group": "Pmn2_1", "property": "infrared spectrum", "method": {"name": "r²SCAN+rVV10, from the harmonic vibrations at Γ and the Born charges, with the response to a field in r²SCAN", "program": "dft", "known_error": "In our tests of r²SCAN on 200 measured infrared and Raman lines of 41 crystals, half of the frequencies were within 1.6% and nine in ten within 7%, soft ones worst, but no intensity was compared with a measurement."}, "notes": ["By symmetry, the optical modes are 4A2, seen in Raman spectra alone; and 7A1 + 3B1 + 7B2, seen in both Raman and infrared spectra.", "Only a few kinds of bond are examined in naming a mode's motion, so it may also stretch others.", "The lines are at their harmonic, transverse frequencies. Stability away from Γ wasn't calculated. Intensities are areas, averaged over directions and for a mole of the formula as it's written. A relative one has the largest as 100, and is null where symmetry forbids the line. Brackets give the direction of the field that is absorbed. Only the main shares of the kinetic energy are given.", "The values leave out spin–orbit coupling.", "The remaining notes are on the crystal's structure and ground state.", "The gap in r²SCAN+rVV10 is typically 20 to 30% too narrow, by our tests.", "With spin–orbit coupling a gap in r²SCAN+rVV10 is usually too narrow, so it needn't be nearer the real one than the gap without."], "caution": "Some of these results are doubtful; see the notes after them.", "values": {"infrared_active_lines": 17, "strongest_line_cm-1": 167, "its_intensity_km_per_mol": 320, "total_intensity_km_per_mol": 1043, "highest_polar_longitudinal_frequency_cm-1": 239, "lines": [{"frequency_cm-1": 32, "symmetry": "A2", "relative_intensity": null, "raman_active": true, "kinetic_energy": "Au 95%", "motion": "turns AuSe₂ groups"}, {"frequency_cm-1": 37, "symmetry": "A1 (∥ c)", "relative_intensity": 1, "raman_active": true, "kinetic_energy": "Au 75%, Y 17%", "motion": "bends AuSe₂ groups"}, {"frequency_cm-1": 42, "symmetry": "B2 (∥ b)", "relative_intensity": 3, "raman_active": true, "kinetic_energy": "Au 52%, Y 31%, Se 17%", "motion": "bends AuSe₂ groups"}, {"frequency_cm-1": 44, "symmetry": "B1 (∥ a)", "relative_intensity": 2, "raman_active": true, "kinetic_energy": "Au 55%, Se 23%, Y 22%", "motion": "turns AuSe₂ groups"}, {"frequency_cm-1": 48, "symmetry": "B2 (∥ b)", "relative_intensity": 5, "raman_active": true, "kinetic_energy": "Au 63%, Se 27%", "motion": "shifts AuSe₂ groups"}, {"frequency_cm-1": 55, "symmetry": "A1 (∥ c)", "relative_intensity": 11, "raman_active": true, "kinetic_energy": "Au 40%, Y 31%, Se 29%", "motion": "shifts AuSe₂ groups"}, {"frequency_cm-1": 59, "symmetry": "A2", "relative_intensity": null, "raman_active": true, "kinetic_energy": "Se 49%, Y 47%"}, {"frequency_cm-1": 119, "symmetry": "B1 (∥ a)", "relative_intensity": 4, "raman_active": true, "kinetic_energy": "Se 98%", "motion": "turns AuSe₂ groups"}, {"frequency_cm-1": 120, "symmetry": "A2", "relative_intensity": null, "raman_active": true, "kinetic_energy": "Se 99%", "motion": "turns AuSe₂ groups"}, {"frequency_cm-1": 125, "symmetry": "A1 (∥ c)", "relative_intensity": 9, "raman_active": true, "kinetic_energy": "Y 60%, Se 39%", "motion": "stretches Y–Se"}, {"frequency_cm-1": 131, "symmetry": "B2 (∥ b)", "relative_intensity": 8, "raman_active": true, "kinetic_energy": "Y 93%", "motion": "stretches Y–Se"}, {"frequency_cm-1": 159, "symmetry": "B1 (∥ a)", "relative_intensity": 97, "raman_active": true, "kinetic_energy": "Y 56%, Se 43%", "motion": "stretches Y–Se"}, {"frequency_cm-1": 161, "symmetry": "A2", "relative_intensity": null, "raman_active": true, "kinetic_energy": "Se 51%, Y 49%", "motion": "stretches Y–Se"}, {"frequency_cm-1": 163, "symmetry": "A1 (∥ c)", "relative_intensity": 19, "raman_active": true, "kinetic_energy": "Se 86%", "motion": "stretches Y–Se"}, {"frequency_cm-1": 167, "symmetry": "B2 (∥ b)", "relative_intensity": 100, "raman_active": true, "kinetic_energy": "Se 55%, Y 42%", "motion": "stretches Y–Se"}, {"frequency_cm-1": 175, "symmetry": "A1 (∥ c)", "relative_intensity": 6, "raman_active": true, "kinetic_energy": "Se 75%, Y 24%"}, {"frequency_cm-1": 181, "symmetry": "B2 (∥ b)", "relative_intensity": 0, "raman_active": true, "kinetic_energy": "Se 96%", "motion": "turns AuSe₂ groups"}, {"frequency_cm-1": 186, "symmetry": "A1 (∥ c)", "relative_intensity": 50, "raman_active": true, "kinetic_energy": "Se 65%, Y 30%", "motion": "stretches Y–Se"}, {"frequency_cm-1": 212, "symmetry": "B2 (∥ b)", "relative_intensity": 4, "raman_active": true, "kinetic_energy": "Se 97%", "motion": "stretches Au–Se symmetrically"}, {"frequency_cm-1": 230, "symmetry": "A1 (∥ c)", "relative_intensity": 2, "raman_active": true, "kinetic_energy": "Se 63%, Au 35%", "motion": "stretches Au–Se antisymmetrically"}, {"frequency_cm-1": 236, "symmetry": "B2 (∥ b)", "relative_intensity": 2, "raman_active": true, "kinetic_energy": "Se 67%, Au 33%", "motion": "stretches Au–Se antisymmetrically"}]}, "structure": {"cell": {"a": 4.243, "b": 7.33, "c": 6.412}, "sites": [["Y", "2a", 0, 0.2481, 0], ["Au", "2a", 0, 0.7626, 0.058], ["Se", "2a", 0, 0.5361, 0.3348], ["Se", "2a", 0, 0.9348, 0.7292]], "relaxed_in": "r²SCAN+rVV10", "starting_structure": "a calculated one from the Alexandria database"}, "ground_state": {"method": "r²SCAN+rVV10", "program": "dft", "energy_above_hull_meV_per_atom": 68, "magnetic_order": "none"}, "notes_on_the_results": {"notes": ["The second strongest line, at 159 cm⁻¹, is 97% as strong as the strongest, so a small error could make them change places.", "The Born charges, as means over directions and each element's atoms, are 4.31 for Y, 0.30 for Au and −2.30 for Se. A line's dipole needn't follow from the mean Born charges, since their principal values run from −0.26 to 0.79 for Au and from −3.29 to −1.44 for Se."]}, "run_times": {"this_property": ["r²SCAN+rVV10 finite-difference Γ-point phonons with their ground state (8 atoms, 90 k-points): 44 s on 16 vCPUs (AMD EPYC).", "r²SCAN DFPT permittivity and Born charges with their ground state (8 atoms, 90 k-points, further k-points of its own for the field's response): 44 s on 16 vCPUs (AMD EPYC).", "Together these used 23 vCPU-minutes."]}}